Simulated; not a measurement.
{"material": "amorphous SiO₂/largely crystalline HfO₂ with an oxide layer of Ac, at 3.6×10¹⁴ cations/cm²", "family": "thinner and thicker dipole layers between amorphous silica and largely crystalline hafnia", "design": {"dopant": "Ac", "codopant": null, "share": 50, "cations": 4}, "added_cations_1e14_per_cm2": {"Ac": 3.63}, "method": "Learned potentials made this structure. NEP89 quenched the two films, and PET-MAD relaxed them, and then, with every mass set to 25 u, melted the middle of the stack at 5000 K, held it at 3200 K for 4.5 ps, cooled it to 1400 K in 9 ps and then to 100 K, and relaxed it. r²SCAN at 500 eV (PAW, Γ point, dipole correction) then relaxed it for up to 12 steps, towards 0.12 eV/Å. Atoms tagged 0 stayed where the potentials put them, and those tagged 2 moved as one body. The undoped stacks' and crystalline oxides' values were calculated beforehand in the DFT code, with the same PAW files. A threshold shift is the vacuum step of a blank, which is the same stack with a layer of HfO₂, less this stack's. The blank's layer has as many cations as this one. What HSE06 adds to the blank is taken from a blank with eight. No cell was tested for whether bonds still join the silica to the hafnia.", "check_against_measurements": "At this dose the method failed its check. With La, Al and Y, mean shifts from the blank were 0.165 V off, where predicting no shift gives 0.166, though the three came out in the measured order. From the stack with no layer, which wasn't the check's zero, they were 0.05 V off. The measured values were interpolated or scaled from other doses, and the other elements and quantities are unchecked at this one. No measured shift was compared for Ac.", "limits": "There is no silicon channel, gate metal or fixed charge, and the layer was put at the interface by hand. The potentials have no explicit long-range electrostatics. PET-MAD's energies favour large dipoles more than r²SCAN's do, so it probably exaggerates differences between layers. The slab's free faces can set its gap. The melt's height is fixed by an assumed volume for each oxide, which the added thickness mostly repeats.", "note": "This is one small glass. Its step scatters from glass to glass by 0.6 to 1.2 V, depending on the layer, so only the mean of many is a prediction. A state's shares are as the DFT code divides it among the atoms, and another division would give other shares.", "zero_of_the_shifts": "The blank only adds HfO₂ to HfO₂, which should shift nothing, yet its vacuum step lies 0.21 ± 0.05 V from that of the stack with no layer, for an unknown cause. So the zero of these shifts is unsure by about that much, and those from the blank were mostly more negative than the measured ones.", "threshold_shift_of_all_cells_V": {"mean": -0.321, "standard_error": 0.074, "cells": 128, "mean_from_the_stack_with_no_layer": -0.108}, "r2SCAN": {"vacuum_step_hafnia_less_silica_eV": -0.526, "slab_gap_eV": 4.17, "highest_filled_state_shares": {"Si": 0.0, "O": 0.94, "Hf": 0.04, "Ac": 0.02}, "lowest_empty_state_shares": {"Si": 0.0, "O": 0.39, "Hf": 0.61, "Ac": 0.0}, "threshold_shift_V": -1.413, "largest_force_left_eV_per_angstrom": 0.063, "dopants": {"Ac": {"effective_coordination_number": 5.46, "oxygen_bond_angstrom": 2.532, "share_of_its_oxygens_on_Si": 0.44, "share_of_its_oxygens_on_Hf": 0.56}}, "Si_O_Si_bridges": 46, "oxygens_on_one_Si": 4, "O_O_bonds": 0}, "structure_from_the_learned_potentials": {"cell_angstrom": [10.5, 10.5, 28.0], "elements": "Si O O Si O O O O O O O O O O Si O O O O Si O Si O Si O O O Si O O Si O Si Si O O O O O Si O O Si Si Si Si Si O O O O O O Si Si O O O Si Si Si Si O O O O O O Si Si O O O O O Hf O O Hf Hf O O O Hf Hf O Hf O Hf O O Hf O O O O O O O O O O Hf Hf O Hf O Hf Hf Hf O O Hf O O O O O O O O Hf O O O O O O Hf O O Hf O Hf Hf O Hf O Hf Hf Hf O O O O O Ac O O Ac Ac O Ac O", "tags": "0110000011001011011111110101001001100110111010111110011011000011000001101222211212122212221112222212212111211111211122111211212112221111222121221111111111", "positions_angstrom": [[5.218, 5.362, 7.846], [1.791, 6.804, 11.454], [8.004, 3.64, 9.143], [4.324, 3.213, 5.957], [1.137, 1.319, 5.773], [6.629, 0.207, 5.976], [0.399, 10.289, 7.927], [4.559, 6.758, 7.287], [2.449, 4.866, 9.612], [2.368, 1.368, 12.431], [2.836, 3.386, 5.315], [2.194, 7.564, 6.503], [0.949, 8.682, 9.906], [7.838, 1.337, 8.093], [1.577, 3.541, 9.123], [0.142, 8.722, 12.403], [4.456, 1.588, 6.086], [8.811, 9.069, 9.415], [6.826, 5.118, 11.62], [8.316, 0.908, 12.093], [5.478, 5.25, 9.415], [4.594, 9.703, 9.228], [3.754, 0.192, 10.194], [5.736, 1.977, 11.6], [0.028, 6.51, 5.355], [7.605, 10.018, 11.637], [10.154, 7.907, 7.508], [1.356, 8.377, 11.471], [5.563, 3.87, 5.081], [4.366, 4.037, 7.38], [1.548, 2.728, 11.866], [4.326, 9.26, 6.135], [7.028, 4.199, 5.783], [9.212, 4.712, 8.913], [2.667, 9.304, 12.032], [3.38, 8.829, 8.499], [7.637, 2.713, 5.991], [5.96, 8.975, 9.849], [4.812, 0.802, 12.34], [1.472, 2.885, 6.052], [4.154, 5.815, 11.494], [7.646, 7.584, 11.354], [8.175, 6.04, 11.487], [0.607, 7.782, 6.185], [2.601, 5.449, 11.161], [0.201, 0.11, 6.306], [7.525, 8.916, 10.425], [4.96, 3.38, 11.477], [0.177, 2.725, 12.635], [7.051, 9.082, 15.253], [8.936, 5.836, 12.879], [1.792, 2.91, 7.643], [9.182, 0.542, 5.994], [5.372, 4.896, 10.982], [7.8, 2.079, 9.494], [9.522, 5.233, 7.404], [6.327, 1.727, 10.121], [1.775, 2.415, 10.273], [10.381, 8.952, 8.74], [7.81, 1.194, 6.491], [5.103, 0.162, 6.527], [3.623, 8.076, 7.074], [0.042, 3.938, 9.329], [8.83, 1.591, 10.682], [5.194, 0.178, 8.135], [0.514, 9.245, 5.471], [6.644, 5.122, 7.078], [0.252, 3.848, 5.579], [9.777, 5.136, 5.817], [3.338, 0.251, 11.734], [2.189, 4.213, 12.128], [8.309, 4.967, 5.095], [3.734, 2.46, 15.499], [5.4, 8.528, 21.094], [5.402, 5.809, 20.91], [1.904, 7.063, 22.491], [1.903, 5.81, 20.91], [5.637, 10.223, 17.221], [8.886, 6.009, 18.669], [5.398, 1.808, 22.483], [7.147, 9.879, 19.261], [3.649, 0.515, 22.848], [3.66, 7.353, 19.073], [7.15, 9.645, 21.38], [0.151, 4.4, 21.397], [1.898, 3.283, 21.101], [3.649, 8.887, 17.291], [7.147, 2.955, 22.917], [8.897, 1.808, 22.486], [8.9, 3.286, 21.104], [7.052, 1.953, 12.592], [3.659, 3.639, 17.066], [2.242, 2.469, 17.968], [7.149, 8.209, 22.914], [1.894, 0.559, 20.896], [8.904, 5.814, 20.916], [8.897, 0.561, 20.897], [1.902, 8.53, 21.093], [0.104, 7.133, 18.819], [0.148, 2.954, 22.919], [5.399, 0.557, 20.896], [1.898, 4.871, 17.101], [3.65, 4.398, 21.39], [1.706, 0.783, 18.844], [0.173, 4.66, 19.243], [5.324, 6.2, 18.75], [3.652, 8.211, 22.912], [1.996, 6.188, 18.755], [6.947, 3.534, 17.476], [0.384, 3.52, 17.53], [7.184, 7.16, 18.786], [3.65, 4.762, 19.157], [5.401, 7.061, 22.492], [3.641, 10.275, 19.021], [5.404, 4.877, 17.115], [5.095, 2.454, 17.929], [7.147, 0.513, 22.852], [3.654, 5.766, 22.865], [8.89, 9.939, 17.251], [0.142, 9.854, 19.263], [0.159, 2.58, 15.739], [3.651, 9.646, 21.376], [7.145, 4.672, 19.229], [2.006, 7.684, 17.215], [7.151, 5.766, 22.87], [5.272, 7.673, 17.167], [8.901, 8.532, 21.102], [10.405, 1.896, 18.67], [8.898, 0.575, 18.843], [5.401, 3.282, 21.098], [0.158, 5.767, 22.873], [1.897, 1.808, 22.484], [8.918, 4.426, 17.218], [5.601, 0.788, 18.86], [7.159, 8.636, 17.216], [8.891, 7.373, 16.898], [0.152, 9.648, 21.378], [0.146, 0.513, 22.853], [8.903, 7.065, 22.498], [0.11, 8.615, 17.325], [7.15, 4.4, 21.395], [1.574, 10.249, 17.199], [3.648, 2.955, 22.914], [0.155, 8.211, 22.912], [8.933, 5.837, 10.047], [7.41, 1.9, 18.616], [8.925, 8.329, 13.981], [3.58, 9.846, 15.501], [0.198, 9.0, 15.328], [9.05, 3.368, 14.225], [1.433, 0.511, 14.905], [7.172, 2.689, 15.663], [5.536, 0.786, 15.05], [9.119, 0.71, 13.447]]}, "structure_after_r2SCAN": {"cell_angstrom": [10.5, 10.5, 28.0], "elements": "Si O O Si O O O O O O O O O O Si O O O O Si O Si O Si O O O Si O O Si O Si Si O O O O O Si O O Si Si Si Si Si O O O O O O Si Si O O O Si Si Si Si O O O O O O Si Si O O O O O Hf O O Hf Hf O O O Hf Hf O Hf O Hf O O Hf O O O O O O O O O O Hf Hf O Hf O Hf Hf Hf O O Hf O O O O O O O O Hf O O O O O O Hf O O Hf O Hf Hf O Hf O Hf Hf Hf O O O O O Ac O O Ac Ac O Ac O", "tags": "0110000011001011011111110101001001100110111010111110011011000011000001101222211212122212221112222212212111211111211122111211212112221111222121221111111111", "positions_angstrom": [[5.218, 5.362, 7.846], [1.779, 6.811, 11.445], [7.999, 3.665, 9.107], [4.324, 3.213, 5.957], [1.137, 1.319, 5.773], [6.629, 0.207, 5.976], [0.399, 10.289, 7.927], [4.559, 6.758, 7.287], [2.456, 4.892, 9.589], [2.394, 1.401, 12.386], [2.836, 3.386, 5.315], [2.194, 7.564, 6.503], [0.953, 8.653, 9.873], [7.838, 1.337, 8.093], [1.581, 3.566, 9.12], [0.072, 8.727, 12.337], [4.456, 1.588, 6.086], [8.806, 9.085, 9.383], [6.835, 5.13, 11.599], [8.318, 0.945, 12.054], [5.487, 5.255, 9.406], [4.577, 9.713, 9.225], [3.724, 0.22, 10.151], [5.726, 1.988, 11.548], [0.028, 6.51, 5.355], [7.593, 10.068, 11.572], [10.154, 7.907, 7.508], [1.315, 8.377, 11.46], [5.563, 3.87, 5.081], [4.366, 4.037, 7.38], [1.555, 2.758, 11.85], [4.326, 9.26, 6.135], [7.028, 4.199, 5.783], [9.213, 4.729, 8.914], [2.636, 9.311, 11.962], [3.38, 8.829, 8.499], [7.637, 2.713, 5.991], [5.94, 8.989, 9.83], [4.812, 0.803, 12.265], [1.472, 2.885, 6.052], [4.162, 5.848, 11.472], [7.586, 7.617, 11.297], [8.152, 6.103, 11.441], [0.607, 7.782, 6.185], [2.606, 5.476, 11.147], [0.201, 0.11, 6.306], [7.51, 8.952, 10.384], [4.953, 3.397, 11.466], [0.2, 2.732, 12.646], [6.833, 9.398, 15.102], [8.926, 5.922, 12.82], [1.792, 2.91, 7.643], [9.182, 0.542, 5.994], [5.37, 4.91, 10.978], [7.792, 2.11, 9.473], [9.522, 5.233, 7.404], [6.306, 1.774, 10.063], [1.77, 2.436, 10.256], [10.381, 8.952, 8.74], [7.81, 1.194, 6.491], [5.103, 0.162, 6.527], [3.623, 8.076, 7.074], [0.046, 3.97, 9.333], [8.828, 1.634, 10.645], [5.194, 0.178, 8.135], [0.514, 9.245, 5.471], [6.644, 5.122, 7.078], [0.252, 3.848, 5.579], [9.777, 5.136, 5.817], [3.32, 0.25, 11.698], [2.213, 4.231, 12.099], [8.309, 4.967, 5.095], [3.428, 2.85, 15.279], [5.162, 8.917, 20.909], [5.163, 6.198, 20.724], [1.665, 7.452, 22.306], [1.664, 6.199, 20.724], [5.377, 10.502, 17.08], [8.647, 6.352, 18.47], [5.16, 2.197, 22.298], [6.912, 10.248, 19.092], [3.41, 0.904, 22.662], [3.426, 7.698, 18.896], [6.911, 10.035, 21.195], [-0.088, 4.79, 21.212], [1.659, 3.672, 20.916], [3.405, 9.223, 17.101], [6.908, 3.344, 22.732], [8.659, 2.197, 22.3], [8.661, 3.675, 20.919], [7.046, 1.985, 12.531], [3.413, 3.975, 16.854], [2.025, 2.816, 17.812], [6.911, 8.599, 22.728], [1.655, 0.948, 20.711], [8.666, 6.203, 20.73], [8.658, 0.95, 20.711], [1.664, 8.919, 20.908], [-0.138, 7.476, 18.659], [-0.091, 3.344, 22.734], [5.16, 0.946, 20.71], [1.67, 5.211, 16.926], [3.411, 4.787, 21.205], [1.481, 1.127, 18.656], [-0.062, 5.016, 19.068], [5.084, 6.54, 18.549], [3.413, 8.6, 22.727], [1.762, 6.53, 18.57], [6.714, 3.878, 17.276], [0.16, 3.857, 17.37], [6.946, 7.503, 18.61], [3.422, 5.112, 18.988], [5.162, 7.451, 22.307], [3.41, 10.633, 18.863], [5.159, 5.203, 16.921], [4.871, 2.736, 17.627], [6.908, 0.902, 22.667], [3.415, 6.156, 22.679], [8.659, 10.265, 17.087], [-0.098, 10.214, 19.09], [-0.071, 2.897, 15.624], [3.412, 10.035, 21.191], [6.898, 5.019, 19.037], [1.77, 7.993, 17.046], [6.913, 6.156, 22.685], [5.03, 7.976, 16.971], [8.663, 8.922, 20.917], [10.177, 2.232, 18.486], [8.662, 0.924, 18.656], [5.162, 3.671, 20.913], [-0.08, 6.156, 22.688], [1.658, 2.197, 22.299], [8.692, 4.769, 17.037], [5.362, 1.129, 18.671], [6.913, 8.963, 17.035], [8.657, 7.681, 16.712], [-0.087, 10.037, 21.193], [-0.093, 0.902, 22.668], [8.665, 7.454, 22.313], [-0.11, 8.95, 17.182], [6.911, 4.789, 21.21], [1.382, 10.548, 17.047], [3.409, 3.345, 22.728], [-0.084, 8.6, 22.726], [8.915, 5.877, 10.012], [7.171, 2.238, 18.395], [8.752, 8.489, 13.924], [3.359, 10.141, 15.325], [0.0, 9.26, 15.214], [8.853, 3.637, 14.07], [1.129, 0.834, 14.711], [6.944, 3.048, 15.47], [5.278, 1.143, 14.969], [9.133, 0.725, 13.379]]}, "run_times": ["melt and quench of 2 cells with the learned potential PET-MAD, 64 runs (154 atoms): 1,925 to 4,629 s each on 4 vCPUs (AMD EPYC, Intel Xeon).", "r²SCAN relaxation, 128 runs (154 atoms): 229 to 1,231 s each on 16 vCPUs (AMD EPYC, Intel Xeon).", "HSE06 single point, 4 runs (154 atoms): 626 to 1,275 s each on 16 vCPUs (AMD EPYC)."]}